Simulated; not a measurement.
{"formula": "FePd7", "space_group": "Fm-3m", "property": "magnetic moments under pressure", "method": {"name": "r²SCAN, from cells of slightly less and more volume with the shape and atoms relaxed, at 0 K", "program": "dft", "known_error": "In our tests of r²SCAN on three strongly magnetic metals, the net moment's fall with pressure was within 12% of the measured one in two of them, but three times too small in YFe₂, and in 29 crystals whose d ln m/d ln V was 1 or more, another meta-GGA found no magnetic order in half, and typically differed by a factor of two in the rest."}, "notes": ["The remaining notes are on the crystal's structure and ground state.", "r²SCAN puts the magnetic metals Cr, Fe and Co too low in energy beside many of their compounds, so one that has been made can seem unstable, most of all where that element is among its competing phases.", "r²SCAN can give a metal moments that are too large, or that the real one lacks, and can choose the wrong order."], "caution": "The crystal's structure or ground state is in some doubt; see the notes after the results.", "values": {"log_moment_slope_with_log_volume": 0.25, "hydrostatic_bulk_modulus_GPa": 186}, "structure": {"cell": {"a": 7.773}, "sites": [["Fe", "4a", 0, 0, 0], ["Pd", "4b", 0.5, 0.5, 0.5], ["Pd", "24d", 0, 0.25, 0.25]], "relaxed_in": "r²SCAN", "starting_structure": "a calculated one from the Open Quantum Materials Database"}, "ground_state": {"method": "r²SCAN", "program": "dft", "energy_above_hull_meV_per_atom": 38, "magnetic_order": "ferromagnetic"}, "notes_on_the_results": {"notes": ["With 2% less and more volume (steps of 0.02 in ln V), and the shape and atoms relaxed, in the same magnetic order, the pressure changes by +3.93 and −3.53 GPa, which is a bulk modulus of 186 GPa.", "The integral of the spin density's size, which is 0.82 μB per atom, changes by −0.54% when squeezed and by +0.46% when stretched, so d ln m/d ln V is 0.25. The net moment changes by −0.027 and +0.022 μB per formula unit.", "The remaining notes are on the crystal's structure and ground state.", "Another structure of this formula, one from Alexandria in space group I4/mmm, lies 35 meV per atom below the crystal."]}, "run_times": {"this_property": ["r²SCAN relaxation in a fixed cell, 3 runs (8 atoms, 9×9×9 k-mesh, spin-polarised, 1 step): 8 to 11 s each on 16 vCPUs (AMD EPYC), summing to 27 s."]}}